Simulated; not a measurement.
{"material": "amorphous Nb₀.₈Sn₀.₂O₁.₇₅N₀.₄₄ on 4H-SiC", "family": "amorphous insulators on GaN and silicon carbide", "design": {"channel": "4H-SiC", "host": "Nb", "guest": "Sn", "share": 0.2, "nitrogen": 0.2}, "what": "one cell of amorphous Nb₀.₈Sn₀.₂O₁.₇₅N₀.₄₄", "formula": "Nb26Sn6N14O56", "method": "Quenched from the melt with the learned potential PET-MAD, which also gave the vibrations, and relaxed with its cell in r²SCAN (our DFT code). The gap with vibrations is from one snapshot, so its difference from the gap at rest is noisy. A gap is at Γ. It passes over one filled level for every 20 anions, and up to as many empty ones that are spread over fewer than ten atoms. The optical permittivity is from r²SCAN in VASP.", "check_against_measurements": {"summary": "Barriers for holes were compared with 18 photoemission values from three groups, mostly of simple oxides on GaN. A change of insulator within one group's values was 0.63 eV off, against 1.03 eV for predicting no change, but among the metal oxides alone it was hardly better than predicting no change. Barriers for electrons failed the same check (1.6 eV off, no better than no change), and oxynitrides, the interface's own dipole and the other properties are unchecked.", "properties": {"barrier for holes": {"bar": "missed, with an error in a change of 0.63 eV, where 0.5 was allowed and predicting no change gives 1.03", "least_change_taken_as_resolved": "0.65 eV"}}, "failed": {"barrier for electrons": "an error in a change of 1.63 eV, against a bar of 0.50 and 1.60 for predicting no change"}}, "known_limit": "Against 12 measured cases on GaN and SiC, ten of this method's conduction edges were within about 0.8 eV, as often high as low. MgO's was about 3 eV too low, and that of an oxide of Al and Ti 1.5 eV too high. So a change in the barrier for electrons between insulators was no better than predicting none.", "caveats": ["By our own rule, a cell is partly crystallised if its cations' strongest Bragg peak is over half a perfect crystal's. Glassy ones have 0.15 to 0.4 of it, and some lie between.", "The hybrid's gaps of these glasses can miss those of real films by about 2 eV either way. Silica's is 9.9 eV against a measured 8.9 (Afanas'ev and Stesmans, 2000), and MgO's barriers on GaN are 2.3 eV for holes and 0.1 for electrons, against a measured 1.2 and 2.8 (Supardan and colleagues, 2019)."], "quench_ps": 14.7, "partly_crystallised": false, "gap_ev": {"r2scan": 2.68, "hse06": 3.524, "dielectric_dependent_pbe0": 3.967, "dielectric_dependent_pbe0_with_vibrations": 3.734}, "cations": {"Nb": {"anions_around": 5.538, "median_bond_angstrom": 1.984}, "Sn": {"anions_around": 4.667, "median_bond_angstrom": 2.047}}, "largest_force_left_ev_angstrom": 0.074, "structure_from_learned_potential": {"lattice_angstrom": [[11.724, 0.0, 0.0], [0.0, 11.724, 0.0], [0.0, 0.0, 11.724]], "sites_fractional": [["O", 0.1868, 0.9126, 0.5932], ["Nb", 0.2851, 0.2546, 0.3391], ["Nb", 0.4447, 0.4766, 0.5974], ["Nb", 0.5669, 0.7627, 0.0162], ["O", 0.3174, 0.0652, 0.7425], ["O", 0.0988, 0.7537, 0.2123], ["O", 0.1457, 0.4018, 0.9379], ["Nb", 0.8112, 0.8634, 0.108], ["Nb", 0.9789, 0.0812, 0.1585], ["O", 0.9133, 0.4266, 0.0141], ["O", 0.5982, 0.1832, 0.7833], ["N", 0.0022, 0.2809, 0.7984], ["Nb", 0.0225, 0.6782, 0.7809], ["Nb", 0.3043, 0.6648, 0.7876], ["O", 0.6342, 0.473, 0.2274], ["O", 0.7521, 0.5757, 0.0333], ["O", 0.6757, 0.7577, 0.1445], ["O", 0.9982, 0.6994, 0.9518], ["Nb", 0.6163, 0.6218, 0.7484], ["O", 0.9591, 0.1972, 0.5611], ["Nb", 0.1884, 0.9676, 0.7587], ["Nb", 0.4608, 0.0843, 0.4053], ["O", 0.5154, 0.5405, 0.4667], ["O", 0.7546, 0.1043, 0.5205], ["N", 0.1703, 0.7957, 0.8116], ["O", 0.3343, 0.4009, 0.3212], ["O", 0.4782, 0.3282, 0.6727], ["O", 0.7021, 0.6496, 0.3595], ["O", 0.765, 0.3326, 0.8904], ["Nb", 0.7729, 0.0233, 0.3645], ["N", 0.964, 0.92, 0.0855], ["O", 0.2671, 0.7099, 0.4564], ["Sn", 0.2668, 0.5505, 0.3797], ["N", 0.3296, 0.1986, 0.4818], ["O", 0.0645, 0.4957, 0.1586], ["N", 0.9649, 0.5254, 0.8358], ["N", 0.175, 0.5697, 0.79], ["Nb", 0.3113, 0.8354, 0.5341], ["O", 0.3405, 0.4449, 0.0706], ["O", 0.757, 0.9804, 0.1969], ["N", 0.4406, 0.5808, 0.7178], ["O", 0.1809, 0.6361, 0.0384], ["Nb", 0.6826, 0.5671, 0.4908], ["O", 0.3976, 0.9386, 0.4432], ["O", 0.3656, 0.7879, 0.6714], ["O", 0.1245, 0.0913, 0.1517], ["Nb", 0.998, 0.6471, 0.2739], ["O", 0.4775, 0.8752, 0.0425], ["O", 0.5721, 0.7343, 0.8505], ["Nb", 0.8026, 0.5036, 0.9021], ["O", 0.8111, 0.061, 0.761], ["N", 0.0572, 0.0469, 0.751], ["Sn", 0.0959, 0.8052, 0.0474], ["N", 0.0914, 0.5324, 0.3756], ["O", 0.95, 0.6987, 0.4149], ["O", 0.365, 0.1234, 0.278], ["O", 0.3578, 0.6782, 0.9291], ["N", 0.181, 0.8703, 0.9035], ["O", 0.6491, 0.9134, 0.705], ["Nb", 0.1175, 0.3899, 0.7668], ["N", 0.9425, 0.2665, 0.1776], ["O", 0.5041, 0.6293, 0.0783], ["O", 0.7987, 0.8943, 0.4394], ["O", 0.7051, 0.2733, 0.1343], ["O", 0.6272, 0.4716, 0.6391], ["Nb", 0.8364, 0.277, 0.0441], ["Nb", 0.655, 0.324, 0.2901], ["Nb", 0.824, 0.269, 0.4966], ["Sn", 0.79, 0.8851, 0.7928], ["N", 0.9225, 0.8051, 0.7228], ["O", 0.7704, 0.2127, 0.345], ["Nb", 0.9975, 0.539, 0.5174], ["O", 0.244, 0.3063, 0.7214], ["O", 0.5078, 0.1076, 0.5738], ["Nb", 0.0041, 0.3822, 0.2693], ["O", 0.2992, 0.4839, 0.5361], ["Nb", 0.3427, 0.59, 0.0877], ["O", 0.1284, 0.2843, 0.3218], ["O", 0.7413, 0.8612, 0.9566], ["Nb", 0.6496, 0.3317, 0.7501], ["O", 0.0614, 0.4338, 0.6153], ["O", 0.0482, 0.6628, 0.61], ["Nb", 0.9437, 0.16, 0.7184], ["N", 0.8732, 0.5171, 0.2529], ["O", 0.9302, 0.0518, 0.3138], ["O", 0.6344, 0.4794, 0.8452], ["O", 0.7726, 0.6344, 0.8018], ["O", 0.8847, 0.1318, 0.013], ["O", 0.5297, 0.2533, 0.3402], ["Sn", 0.3642, 0.1994, 0.6522], ["O", 0.6512, 0.6836, 0.6017], ["O", 0.9336, 0.3724, 0.423], ["O", 0.7074, 0.3946, 0.4366], ["Nb", 0.0649, 0.5227, 0.9879], ["Sn", 0.964, 0.8463, 0.5355], ["Nb", 0.7432, 0.5947, 0.2035], ["N", 0.7671, 0.2878, 0.6522], ["O", 0.8383, 0.5452, 0.5454], ["O", 0.6027, 0.0334, 0.3585], ["O", 0.3198, 0.6274, 0.2418], ["O", 0.8745, 0.7276, 0.1849], ["Sn", 0.6559, 0.0749, 0.6614]]}, "structure_after_r2scan": {"lattice_angstrom": [[11.859, 0.1, 0.153], [0.1, 11.692, 0.226], [0.153, 0.226, 11.722]], "sites_fractional": [["O", 0.1799, 0.9191, 0.592], ["Nb", 0.2916, 0.2617, 0.341], ["Nb", 0.4454, 0.478, 0.5968], ["Nb", 0.5713, 0.7618, 0.0153], ["O", 0.3138, 0.0616, 0.7391], ["O", 0.094, 0.7491, 0.2043], ["O", 0.1464, 0.4052, 0.9362], ["Nb", 0.8094, 0.8652, 0.1089], ["Nb", 0.9792, 0.0762, 0.1592], ["O", 0.9103, 0.4273, 0.0167], ["O", 0.5969, 0.1826, 0.7888], ["N", 0.9972, 0.285, 0.8057], ["Nb", 0.032, 0.6815, 0.7743], ["Nb", 0.3037, 0.6621, 0.7799], ["O", 0.6374, 0.4744, 0.2287], ["O", 0.7498, 0.5801, 0.0274], ["O", 0.6741, 0.7584, 0.1458], ["O", 0.9999, 0.7009, 0.9473], ["Nb", 0.613, 0.6207, 0.747], ["O", 0.9571, 0.1951, 0.571], ["Nb", 0.1849, 0.9667, 0.7579], ["Nb", 0.4662, 0.0888, 0.41], ["O", 0.5213, 0.5395, 0.4651], ["O", 0.7543, 0.105, 0.5274], ["N", 0.1699, 0.7905, 0.8086], ["O", 0.3365, 0.41, 0.3312], ["O", 0.4736, 0.3284, 0.6771], ["O", 0.7053, 0.6506, 0.3559], ["O", 0.7665, 0.3346, 0.8937], ["Nb", 0.7752, 0.0234, 0.3712], ["N", 0.9612, 0.9191, 0.0817], ["O", 0.2569, 0.7205, 0.4472], ["Sn", 0.2608, 0.559, 0.3808], ["N", 0.3289, 0.2021, 0.4858], ["O", 0.0619, 0.4904, 0.1573], ["N", 0.9669, 0.5309, 0.8397], ["N", 0.1761, 0.5684, 0.7716], ["Nb", 0.3014, 0.8417, 0.527], ["O", 0.3405, 0.4426, 0.0788], ["O", 0.7607, 0.9792, 0.2032], ["N", 0.4445, 0.5844, 0.7121], ["O", 0.1787, 0.6312, 0.0331], ["Nb", 0.6835, 0.5658, 0.4891], ["O", 0.3972, 0.9454, 0.4441], ["O", 0.3579, 0.7881, 0.661], ["O", 0.1228, 0.0836, 0.151], ["Nb", 0.9943, 0.6419, 0.2699], ["O", 0.4818, 0.8758, 0.0334], ["O", 0.5771, 0.7323, 0.8499], ["Nb", 0.8022, 0.5048, 0.8995], ["O", 0.8088, 0.061, 0.7682], ["N", 0.0526, 0.0483, 0.7614], ["Sn", 0.0922, 0.8052, 0.0394], ["N", 0.0903, 0.53, 0.3742], ["O", 0.9427, 0.6943, 0.4081], ["O", 0.3769, 0.1351, 0.2812], ["O", 0.3555, 0.6669, 0.9212], ["N", 0.1867, 0.866, 0.8996], ["O", 0.6555, 0.9127, 0.7075], ["Nb", 0.1147, 0.3883, 0.768], ["N", 0.9444, 0.261, 0.1801], ["O", 0.4997, 0.6314, 0.0776], ["O", 0.7983, 0.8945, 0.4524], ["O", 0.7098, 0.2733, 0.1407], ["O", 0.6251, 0.4684, 0.6421], ["Nb", 0.8404, 0.2773, 0.0473], ["Nb", 0.6606, 0.3241, 0.2948], ["Nb", 0.8255, 0.2677, 0.5028], ["Sn", 0.7957, 0.8853, 0.7923], ["N", 0.9263, 0.8059, 0.7181], ["O", 0.7763, 0.2128, 0.3514], ["Nb", 0.9933, 0.538, 0.5167], ["O", 0.2392, 0.3021, 0.7217], ["O", 0.5098, 0.1108, 0.5781], ["Nb", 0.0066, 0.3744, 0.2695], ["O", 0.302, 0.4978, 0.5383], ["Nb", 0.3402, 0.5886, 0.0844], ["O", 0.136, 0.2834, 0.3143], ["O", 0.7442, 0.8611, 0.9563], ["Nb", 0.6489, 0.3333, 0.7569], ["O", 0.0573, 0.4323, 0.6167], ["O", 0.0425, 0.6626, 0.6012], ["Nb", 0.9423, 0.1616, 0.7301], ["N", 0.8728, 0.5153, 0.2506], ["O", 0.9303, 0.0447, 0.3174], ["O", 0.6305, 0.4801, 0.8495], ["O", 0.7719, 0.627, 0.7886], ["O", 0.8907, 0.1334, 0.0139], ["O", 0.535, 0.2574, 0.3499], ["Sn", 0.3645, 0.2003, 0.6544], ["O", 0.6508, 0.6813, 0.5957], ["O", 0.9366, 0.3668, 0.4228], ["O", 0.7097, 0.3924, 0.4392], ["Nb", 0.0622, 0.5234, 0.9882], ["Sn", 0.9677, 0.8415, 0.5287], ["Nb", 0.7436, 0.5951, 0.2006], ["N", 0.7659, 0.2891, 0.6579], ["O", 0.836, 0.5362, 0.5443], ["O", 0.607, 0.0353, 0.3641], ["O", 0.3129, 0.631, 0.2364], ["O", 0.8733, 0.7247, 0.1767], ["Sn", 0.6547, 0.0768, 0.6687]]}, "run_times": ["r²SCAN and HSE06 on the channel's crystal in our DFT code (8 atoms): 8 s on 16 vCPUs (Intel Xeon).", "melt, quench and vibrations of the glass with PET-MAD, 6 runs (102 atoms): 1,849 to 1,999 s each on 4 vCPUs (AMD EPYC).", "r²SCAN relaxation of the glass in our DFT code, 6 runs (102 atoms): 326 to 977 s each on 16 vCPUs (Intel Xeon).", "levels of the glass in our DFT code, once with HSE06 and twice with dielectric-dependent PBE0, 6 runs (102 atoms): 432 to 887 s each on 16 vCPUs (Intel Xeon).", "melt and quench of the insulator on the channel with PET-MAD, 10 runs (274 atoms): 1,316 to 1,963 s each on 16 vCPUs (AMD EPYC).", "r²SCAN relaxation of the stack in our DFT code, 10 runs (370 atoms): 217 to 728 s each on 16 vCPUs (Intel Xeon)."]}